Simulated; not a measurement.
{"formula": "Na3Pa3UN8", "space_group": "R-3m", "property": "relaxed structure and formation energy", "method": {"name": "r²SCAN", "program": "dft", "known_error": "On compounds of Pa to Cm in our tests, with or without rVV10, it missed over 50 measured formation enthalpies by 0.07 to 0.08 eV per atom and 147 volumes by 2.2% on average. Its competing phases and elements may have used any of our builds. Put on one zero, their energies agreed within 0.13 meV per atom in nine of ten, but about one magnetic run in fifty ended in another state."}, "notes": ["A learned potential took the relaxation's first steps, and DFT finished it. No distortion of lower symmetry was looked for, except any that an order of spins or orbitals brings, so the crystal may be unstable against one.", "The values with spin–orbit coupling rest on a further run, with no atom moved. All the others leave it out. With Pa to Cm we haven't tested the coupling's effect on the formation energy against measurement, and it can differ much between functionals and between programs.", "The hull is built from a list of measured and predicted phases of these elements, in the same method. Most of those were relaxed by a learned potential and then loosely by DFT, which in a few left the potential's cell as it was.", "In our tests the cohesive energies of Th to Cm missed by up to 1 eV per atom.", "A label such as N1 counts that element's sites, in the structure's order.", "The formation energy is relative to bcc Na, tetragonal Pa, α-U and N₂ molecules.", "Our list of phases has no other structure of this formula, so none was compared.", "Few compounds of Pa have been made, so a missing competing phase is likelier than usual.", "One of its competing phases is an azide, and r²SCAN makes azides too stable beside N₂. In our tests without dispersion, 11 metal azides all came out below their measured formation enthalpies (Gray and Waddington, 1956, Proc. R. Soc. Lond. A 235, 106), by 0.5 to 1.1 eV for each N₃ group. So an azide can seem stable though the real one would release energy by giving off N₂.", "In our tests against measurement, r²SCAN bound U₂N₃ too strongly, by 0.12 to 0.15 eV per atom, though it had UN's formation energy right.", "Protactinium and uranium have no stable isotopes, so this crystal is radioactive.", "The gap in r²SCAN is typically 20 to 30% too narrow, by our tests.", "With spin–orbit coupling a gap in r²SCAN is usually too narrow, so it needn't be nearer the real one than the gap without."], "values": {"formation_energy_eV_per_atom": -1.406, "energy_above_hull_meV_per_atom": 60, "cohesive_energy_eV_per_atom": 5.81, "band_gap_eV": 1.89, "gap_is_direct": true, "least_direct_gap_eV": 1.89, "density_g_per_cm3": 7.53, "volume_Å3_per_atom": 16.35, "magnetic_order": "none", "formation_energy_with_spin_orbit_eV_per_atom": -1.438, "band_gap_with_spin_orbit_eV": 1.4, "least_direct_gap_with_spin_orbit_eV": 1.4, "dimensions_of_bonding": 3, "is_polar": false, "nearest_neighbours_Å": {"U–N": 2.19, "Pa–N": 2.3, "Na–N": 2.71}, "neighbours": {"Na": "6 N (2 at 2.71 and 4 at 2.72 Å) [NaN₆ octahedron, angles 77 to 103°]", "Pa": "6 N (2 at 2.30 and 4 at 2.31 Å), 4 Na at 3.48 Å, 4 Pa at 3.55 Å and 2 U at 3.55 Å [PaN₆ octahedron, angles 74 to 106°]", "U": "6 N at 2.19 Å, 6 Na at 3.48 Å and 6 Pa at 3.55 Å [UN₆ octahedron, angles 78 to 102°]", "N1": "3 Pa at 2.30 Å and 3 Na at 2.71 Å", "N2": "1 U at 2.19 Å, 2 Pa at 2.31 Å and 2 Na at 2.72 Å"}, "shortest_distances_of_other_pairs_Å": {"Na–Na": 3.55}, "lowest_mixture_of_other_formulas": [{"formula": "NaPaN2", "space_group": "R-3m", "share_of_atoms": 0.547, "formation_energy_eV_per_atom": -1.435, "structure_is_from": "OQMD"}, {"formula": "NaUN2", "space_group": "R-3m", "share_of_atoms": 0.225, "formation_energy_eV_per_atom": -1.274, "structure_is_from": "Alexandria"}, {"formula": "Pa6UN12", "space_group": "R-3", "share_of_atoms": 0.2, "formation_energy_eV_per_atom": -1.954, "structure_is_from": "Alexandria"}, {"formula": "NaN3", "space_group": "C2/m", "share_of_atoms": 0.028, "formation_energy_eV_per_atom": -0.13, "structure_is_from": "the Materials Project"}], "energy_above_that_mixture_meV_per_atom": 60}, "structure": {"cell": {"a": 7.101, "c": 16.847}, "sites": [["Na", "9d", 0.5, 0, 0.5], ["Pa", "9e", 0.5, 0, 0], ["U", "3a", 0, 0, 0], ["N", "6c", 0, 0, 0.2718], ["N", "18h", 0.1598, 0.8402, 0.0577]], "relaxed_in": "r²SCAN", "before_relaxation": {"source": "a calculated one from the Alexandria database", "space_group": "R-3m", "cell": {"a": 7.122, "c": 17.06}, "sites": [["Na", "9d", 0.5, 0, 0.5], ["Pa", "9e", 0.5, 0, 0], ["U", "3a", 0, 0, 0], ["N", "6c", 0, 0, 0.2726], ["N", "18h", 0.1599, 0.8401, 0.057]]}}, "notes_on_the_results": {"notes": ["Through its 6 N, Na shares edges with 4 Na, 4 Pa and 2 U, and corners with 6 Pa. Through its 6 N, Pa shares edges with 4 Na, 4 Pa and 2 U, and corners with 6 Na. Through its 6 N, U shares edges with 6 Na and 6 Pa.", "No moments survive from a start with parallel spins.", "The band gap is direct, at the zone-boundary point k = (0, 0, 1.5). Here k is in the reciprocal axes of the conventional cell."]}, "run_times": {"relaxation_and_ground_state": ["The learned potential PET-OMat, first guess at the structure, which DFT may not use (15 atoms): 7 s on 4 vCPUs (Intel Xeon).", "r²SCAN single point, 3 runs (15 atoms): from 8 s (3×3×3 k-mesh) to 18 s (196 k-points) on 4 vCPUs (Intel Xeon), summing to 40 s.", "r²SCAN relaxation (15 atoms, 50 k-points, 6 steps): 51 s on 4 vCPUs (Intel Xeon).", "r²SCAN single point with band energies, 2 runs (15 atoms, 50 k-points): 10 s (bands at 3 k-points) and 15 s (bands at 32 k-points) on 4 vCPUs (Intel Xeon).", "r²SCAN+SOC single point with band energies, 2 runs (15 atoms, 3×3×3 k-mesh): 9 s (with a search for the band edges over many further k-points) and 11 s (bands at 9 k-points) on 16 vCPUs (Intel Xeon).", "Together these used 14 vCPU-minutes."]}}